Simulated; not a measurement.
{"formula": "Ni12GaAs3", "space_group": "P4/mmm", "property": "optical response and colour of a metal", "method": {"name": "r²SCAN", "program": "dft", "known_error": "In our tests on 21 metals, its reflectance near 633 nm missed the measured one by 4 percentage points in the median, but by 19 to 28 in copper, TiN and AuAl₂, and in an earlier test by 38 in VN."}, "notes": ["The spectrum is that of independent particles, without local fields or spin–orbit coupling. The free electrons' damping isn't calculated, but taken as 0.1 eV. The transitions between bands are smeared by 0.1 eV, and their lifetimes, which would smooth peaks and dips, are left out.", "A reflectance is a flat surface's at normal incidence, and the colour is that of its mirror reflection in daylight. They and ε are means over polarisations. The film is free-standing and has that mean ε, and the sunlight is AM1.5G. The sphere is far smaller than the wavelength, and a value for a range is a mean over photon energy.", "The lowest plasmon is taken as the first energy at which ε₁ rises through zero with an ε₂ under 2, or under 5 if that zero is sharp. The strongest peak of energy loss can lie far higher. Over 8 eV ε₁ often grazes zero, so the plasmon can be many eV wide, and another zero could have counted. Its energy hasn't been tested against measurement."], "structure": {"cell": {"a": 3.546, "c": 14.179}, "sites": [["Ni", "1a", 0, 0, 0], ["Ni", "1b", 0, 0, 0.5], ["Ni", "2g", 0, 0, 0.2522], ["Ni", "4i", 0, 0.5, 0.126], ["Ni", "4i", 0, 0.5, 0.3753], ["Ga", "1c", 0.5, 0.5, 0], ["As", "1d", 0.5, 0.5, 0.5], ["As", "2h", 0.5, 0.5, 0.2458]], "relaxed_in": "r²SCAN", "starting_structure": "a calculated one from the Alexandria database"}, "values": {"unscreened_plasma_energy_of_free_electrons_eV": 2.69, "least_unscreened_plasma_energy_over_polarisations_eV": 2.1, "polarisation_of_plasmon_and_onset": "across c", "lowest_plasmon_eV": 18.52, "interband_onset_eV": null, "reflectance_percent": {"450 nm": 55, "550 nm": 67, "633 nm": 71, "650 nm": 71}, "permittivity_at_633_nm": {"ε1": -16, "ε2": 26}, "interband_ε2": {"0.5 eV": 37, "0.75 eV": 32, "1 eV": 39, "1.25 eV": 65, "1.5 eV": 62, "2 eV": 24, "3 eV": 9.6, "5 eV": 8.8}, "plasmonic_quality_−ε1/ε2_at_633_nm": 0.61, "colour_CIELAB": {"L*": 85, "a*": -1, "b*": 10, "C*": 10}, "sunlight_absorbed_by_an_opaque_piece_percent": 36, "daylight_through_a_10_nm_film_percent": 21, "width_of_hyperbolic_range_eV": 0.0, "absorption_of_a_small_sphere_in_water_um2_per_um3": {"400 to 700 nm": 18, "700 to 1350 nm": 2.2}, "mean_interband_ε2_from_800_to_2500_nm": 48}, "ground_state": {"method": "r²SCAN", "program": "dft", "energy_above_hull_meV_per_atom": 48, "magnetic_order": "none"}, "notes_on_the_results": {"notes": ["The free electrons' plasma energy is 2.69 eV (2.9 across c and 2.1 along c). The plasmon is given for light polarised across c, where the crystal conducts best. That polarisation's ε₁ first rises through zero at 0.45 eV, but with an ε₂ of 44 that is too damped to count as a plasmon. The lowest zero that is sharp, or has little loss, is the plasmon at 18.52 eV.", "Up to 8 eV, the mean ε₂ of the transitions between bands has local peaks of 69 at 1.4 eV and 11 at 4.3 eV. For light polarised across c, the ε₂ of the transitions between bands is already over 1 at 0.3 eV, the lowest energy that is looked at, so no onset is given. A clear window, in which it stays under 1 just above the plasmon, is looked for only where the plasmon lies under 5 eV.", "The absorption of a small sphere of it in water has no strong, clear peak between 0.5 and 5 eV, but rises to 53 μm² per μm³ by 5 eV. The sphere's plasmon needs ε₁ near −3.5 and a small ε₂.", "From 5.12 eV to 5.65 eV, ε₁ is negative for one polarisation and positive for another, and that is the widest of several such stretches. But to count as hyperbolic it has to be larger in size than ε₂ in both, and no such range is 0.05 eV wide. Within that stretch it comes nearest at 5.49 eV, where ε is 0.66 + 8.5i across c and −0.64 + 8.3i along c."]}, "run_times": {"this_property": ["r²SCAN single point with independent-particle optics (16 atoms, 324 k-points, 162-point k-mesh for the optics, 261 bands, k·p interpolation between the k-points): 6.0 min on 4 vCPUs (Intel Xeon)."]}}